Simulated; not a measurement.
{"formula": "C14H9Cl3N2OS", "space_group": "P-1", "property": "relaxed structure and formation energy", "method": {"name": "r²SCAN+rVV10", "program": "dft", "known_error": "On molecular and organic crystals with hydrogen in our tests, none with a Hubbard U, it put 14 formation energies 0.1 eV per atom below their measured enthalpies, and made volumes 5% too small, on average. Its competing phases and elements may have used any of our builds. Put on one zero, their energies agreed within 0.13 meV per atom in nine of ten, but about one magnetic run in fifty ended in another state."}, "notes": ["The hull is built from a list of measured and predicted phases of these elements, in the same method. Most of those were relaxed by a learned potential and then loosely by DFT, which in a few left the potential's cell as it was.", "The formation energy leaves out zero-point energy, which matters with so much hydrogen, and in our tests those of compounds rich in N–H bonds lay 0.06 to 0.19 eV per atom below their measured enthalpies.", "The cohesive energy is relative to free atoms, and not to free molecules.", "An organic compound can lie far above the hull and still keep, since its bonds change only over high barriers.", "The groups are judged by their atoms' distances, and leave out bonds to metals.", "A label such as C1 counts that element's sites, in the structure's order.", "The formation energy is relative to graphite, H₂ molecules, O₂ molecules, N₂ molecules, orthorhombic S₈ and Cl₂ molecules.", "Our list of phases has no other structure of this formula, so none was compared.", "In a crystal of molecules, the gap in r²SCAN+rVV10 was typically 35 to 45% narrower than by G₀W₀ in our tests."], "structure": {"cell": {"a": 7.116, "b": 8.525, "c": 12.665, "alpha": 78.66, "beta": 76.67, "gamma": 82.54}, "sites": [["C", "2i", 0.0054, 0.28, 0.3294], ["C", "2i", 0.0477, 0.6898, 0.772], ["C", "2i", 0.1071, 0.8124, 0.5818], ["C", "2i", 0.2126, 0.7482, 0.7862], ["C", "2i", 0.2189, 0.278, 0.7548], ["C", "2i", 0.2717, 0.8733, 0.5933], ["C", "2i", 0.2706, 0.8318, 0.0568], ["C", "2i", 0.2802, 0.7107, 0.8931], ["C", "2i", 0.3109, 0.2611, 0.8422], ["C", "2i", 0.3235, 0.8397, 0.695], ["C", "2i", 0.325, 0.3191, 0.6485], ["C", "2i", 0.3894, 0.6717, 0.2847], ["C", "2i", 0.4802, 0.6553, 0.3727], ["C", "2i", 0.4939, 0.7141, 0.1777], ["H", "2i", 0.0664, 0.8376, 0.5024], ["H", "2i", 0.0678, 0.2566, 0.7692], ["H", "2i", 0.1354, 0.3263, 0.3368], ["H", "2i", 0.1054, 0.9065, 0.9396], ["H", "2i", 0.2319, 0.2284, 0.9263], ["H", "2i", 0.2378, 0.6505, 0.2994], ["H", "2i", 0.3588, 0.9454, 0.5238], ["H", "2i", 0.4007, 0.6227, 0.4564], ["H", "2i", 0.4594, 0.6375, 0.0362], ["O", "2i", 0.3929, 0.5934, 0.913], ["N", "2i", 0.2118, 0.8206, 0.9614], ["N", "2i", 0.4084, 0.7216, 0.0857], ["S", "2i", 0.1698, 0.9819, 0.125], ["Cl", "2i", 0.0984, 0.4184, 0.1163], ["Cl", "2i", 0.209, 0.3381, 0.539], ["Cl", "2i", 0.4709, 0.0874, 0.2886]], "relaxed_in": "r²SCAN+rVV10", "before_relaxation": {"source": "a measured one from the Crystallography Open Database", "space_group": "P-1", "cell": {"a": 7.148, "b": 8.802, "c": 12.853, "alpha": 79.1, "beta": 76.79, "gamma": 81.64}, "sites": [["C", "2i", 0.0041, 0.2791, 0.3274], ["C", "2i", 0.0509, 0.6918, 0.7723], ["C", "2i", 0.1046, 0.8112, 0.5856], ["C", "2i", 0.2151, 0.7494, 0.7862], ["C", "2i", 0.2253, 0.2713, 0.7541], ["C", "2i", 0.2673, 0.8716, 0.5967], ["C", "2i", 0.2728, 0.83, 0.0557], ["C", "2i", 0.2829, 0.7121, 0.8924], ["C", "2i", 0.3169, 0.256, 0.8411], ["C", "2i", 0.3207, 0.8393, 0.697], ["C", "2i", 0.327, 0.3171, 0.651], ["C", "2i", 0.3914, 0.6661, 0.2822], ["C", "2i", 0.4814, 0.6518, 0.3693], ["C", "2i", 0.4926, 0.7124, 0.1776], ["H", "2i", 0.0673, 0.8321, 0.5175], ["H", "2i", 0.0948, 0.2503, 0.766], ["H", "2i", 0.1143, 0.3204, 0.3359], ["H", "2i", 0.128, 0.889, 0.9419], ["H", "2i", 0.2489, 0.2242, 0.9129], ["H", "2i", 0.2611, 0.6444, 0.2942], ["H", "2i", 0.3405, 0.9337, 0.537], ["H", "2i", 0.4134, 0.6213, 0.4412], ["H", "2i", 0.445, 0.65, 0.048], ["O", "2i", 0.3945, 0.5965, 0.9124], ["N", "2i", 0.2144, 0.8196, 0.9603], ["N", "2i", 0.4064, 0.7184, 0.0859], ["S", "2i", 0.1761, 0.9787, 0.1218], ["Cl", "2i", 0.0896, 0.4156, 0.1176], ["Cl", "2i", 0.2112, 0.3361, 0.5418], ["Cl", "2i", 0.4743, 0.088, 0.2878]]}}, "values": {"formation_energy_eV_per_atom": -0.103, "energy_above_hull_meV_per_atom": 292, "cohesive_energy_eV_per_atom": 5.05, "band_gap_eV": 3.2, "gap_is_direct": true, "least_direct_gap_eV": 3.2, "density_g_per_cm3": 1.64, "volume_Å3_per_atom": 12.17, "magnetic_order": "none", "covalent_groups_of_non_metals_per_formula_unit": {"C14H9Cl3N2OS": 1}, "dimensions_of_bonding": 0, "is_polar": false, "nearest_neighbours_Å": {"H–N": 1.02, "C–H": 1.08, "C–O": 1.22, "C–N": 1.33, "C–C": 1.38, "C–S": 1.68, "C–Cl": 1.73}, "neighbours": {"C1, C3, C5, C6, C9, C12 and C13": "1 H at 1.08 Å and 2 C at 1.38 to 1.39 Å (C–C–C 119 to 121°)", "C2, C10 and C11": "2 C at 1.38 to 1.40 Å (122° apart) and 1 Cl at 1.73 to 1.74 Å", "C4": "3 C (1 at 1.39, 1 at 1.40 and 1 at 1.50 Å)", "C7": "2 N at 1.33 and 1.39 Å (116° apart) and 1 S at 1.68 Å", "C8": "1 O at 1.22 Å, 1 N at 1.37 Å and 1 C at 1.50 Å", "C14": "2 C at 1.39 Å and 1 N at 1.42 Å", "H1, H2, H3, H5, H6, H7 and H8": "1 C at 1.08 Å", "H4": "1 N at 1.03 Å, facing 1 S at 2.31 Å (N–H···S 159°)", "H9": "1 N at 1.02 Å, facing 1 O at 1.85 Å (N–H···O 134°)", "O": "1 C at 1.22 Å", "N1 and N2": "1 H at 1.02 to 1.03 Å and 2 C at 1.33 to 1.42 Å (C–N–C 125 to 128°)", "S": "1 C at 1.68 Å", "Cl1, Cl2 and Cl3": "1 C at 1.73 to 1.74 Å"}, "lowest_mixture_of_other_formulas": [{"formula": "C", "share_of_atoms": 0.45}, {"formula": "NH4Cl", "space_group": "P-43m", "share_of_atoms": 0.333, "formation_energy_eV_per_atom": -0.706, "structure_is_from": "the Materials Project"}, {"formula": "NH4(HCl)3Cl", "space_group": "R3c", "share_of_atoms": 0.133, "formation_energy_eV_per_atom": -0.674, "structure_is_by_analogy": true}, {"formula": "CO2", "space_group": "Pa-3", "share_of_atoms": 0.05, "formation_energy_eV_per_atom": -1.384, "structure_is_from": "the Materials Project"}, {"formula": "S", "share_of_atoms": 0.033}], "energy_above_that_mixture_meV_per_atom": 292}, "measured": ["Measured at 173 K: a = 7.148 Å, b = 8.802 Å, c = 12.853 Å, α = 79.10°, β = 76.79° and γ = 81.64° (Acta Crystallographica E, 2006; COD 2210269). The relaxed volume is 5.0% smaller. In the measured cell, the relaxed fractional coordinates put every atom but H within 0.07 Å of its measured place, and every H within 0.21 Å. A measured place of H is often rough, above all where it was found with X-rays, which hardly see H and put it too near the atom that it is bonded to."], "notes_on_the_results": {"notes": ["DFT reaches this structure both by itself and after a learned potential has taken the relaxation's first steps. No distortion of lower symmetry was looked for, except any that an order of spins or orbitals brings, so the crystal may be unstable against one.", "Its volume ends 5% smaller than in the measured structure from which it began. The calculation leaves out thermal and zero-point expansion.", "The strongest bonds, judged by their lengths, form separate C₁₄H₉ON₂SCl₃ groups, and the shortest contact between those is H–O at 2.16 Å. Between atoms other than H it is O–N at 2.87 Å.", "No moments survive from a start with parallel spins.", "The band gap is direct, at the zone-boundary point k = (0, 0.5, 0). The valence bands are as high at the zone-boundary point k = (0, 0.5, 0.5), to within 0.01 eV. Here k is in the reciprocal axes of the conventional cell."]}, "run_times": {"relaxation_and_ground_state": ["The learned potential PET-MAD, first guess at the structure, which DFT may not use (60 atoms): 42 s on 4 vCPUs (AMD EPYC).", "r²SCAN+rVV10 single point, 2 runs (60 atoms, 18 k-points, spin-polarised): 28 to 57 s each on 16 vCPUs (Intel Xeon).", "r²SCAN+rVV10 relaxation, 4 runs (60 atoms): from 21 s (18 k-points, 2 steps) to 84 s (18 k-points, 12 steps) on 16 vCPUs (Intel Xeon), summing to 3.9 min.", "r²SCAN+rVV10 single point with band energies, 2 runs (60 atoms, 18 k-points): 42 s (bands at 37 k-points) and 47 s (bands at 86 k-points) on 16 vCPUs (Intel Xeon).", "Together these used 1.9 vCPU-hours."]}}